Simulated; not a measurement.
{"formula": "KMnF3", "space_group": "Pnma", "property": "orbital make-up of the electronic states", "method": {"name": "r²SCAN+U (U = 1.7 eV on Mn), with Löwdin's projections of the states", "program": "our DFT code", "known_error": "In our tests on eleven compounds of Cr to Ni, VASP's U, which acts on other orbitals than our DFT code's, gave the d states 1 to 9 points more of the valence edge, in one made the lowest empty state another band's, and moved the d states' centre up by up to 0.4 eV and the anion's p down by up to 0.6 in the five where those were compared, while another choice of orbitals often changes a share by 10 to 60% of itself."}, "notes": ["Our DFT code projects the states on free atoms' orbitals, made orthogonal by Löwdin's method, and our own script averages over energy, so counts and shares are approximate.", "A shell's centre is the mean energy of the middle 80% of its filled states, over all its element's atoms, and its marks are the means around their 10% and 90% points. Its count includes its share of the bonds, so a formally empty shell has one too.", "What a shell has below the lowest energy that is counted, as in the 2s bands of N, O and F, is left out, so its count can be short.", "Energies are from the valence-band top, and states are counted down to −12 eV, or −17 for K 3p. A shell may have gaps between its marks, so its centre is a mean and needn't be a level. Weight in a distant band can pull a mark far out, and the centre too.", "The U lowers the filled states of the shell that it acts on and raises the empty ones, so these figures depend on its size.", "The shares of the highest filled and the lowest empty state are means over any states that are degenerate with them. Those within 0.3 eV can differ, since a flatter band nearby can outweigh that state.", "The remaining notes are on the crystal's structure and ground state.", "In our tests on five chlorides and bromides, the gap in r²SCAN with a U was up to 1.5 eV too narrow. We have tested no fluoride, whose gap may be several eV too narrow.", "r²SCAN+U can choose the wrong magnetic order, or give one to a crystal that really has none."], "caution": "Some of these results are doubtful; see the notes after them.", "structure": {"cell": {"a": 5.906, "b": 8.368, "c": 5.929}, "sites": [["K", "4c", 0.0136, 0.25, 0.4979], ["Mn", "4a", 0, 0, 0], ["F", "4c", 0.4954, 0.25, 0.5436], ["F", "8d", 0.2277, 0.5224, 0.7277]], "relaxed_in": "r²SCAN+U (U = 1.7 eV on Mn)", "starting_structure": "a calculated one from the Materials Project"}, "values": {"filled_shells": {"K 3p": {"electrons_per_atom": 6.0, "centre_eV": -12.36, "lower_mark_eV": -12.4, "upper_mark_eV": -12.3}, "Mn 3d": {"electrons_per_atom": 5.2, "centre_eV": -1.56, "lower_mark_eV": -5.0, "upper_mark_eV": -0.1}, "F 2p": {"electrons_per_atom": 5.8, "centre_eV": -4.09, "lower_mark_eV": -5.4, "upper_mark_eV": -2.8}}, "shares_within_0.3_eV_of_the_valence_band_top_percent": {"Mn 3d": 74, "F 2p": 23, "the rest": 3}, "shares_within_0.3_eV_of_the_conduction_band_bottom_percent": {"F 2p": 2, "the rest": 98}, "shares_of_the_highest_filled_state_percent": {"Mn 3d": 71, "F 2p": 26, "the rest": 2}, "shares_of_the_lowest_empty_state_percent": {"the rest": 100}}, "ground_state": {"method": "r²SCAN+U", "program": "our DFT code", "energy_above_hull_meV_per_atom": 0, "magnetic_order": "antiferromagnetic"}, "notes_on_the_results": {"notes": ["The highest energy at which K 3p holds most of the states is −12.28 eV, and the next band begins 6.00 eV above that.", "The rest of the states lies in shells that aren't named, such as most elements' outer s, or in no orbital, as between the atoms. At the conduction-band bottom it is so large that the named shells are a poor description. Most metals' empty p shells aren't projected on, so their neighbours' counts and shares take in part of that weight."]}, "run_times": {"this_property": ["Our DFT code, r²SCAN+U single point with density of states (20 atoms, 75 k-points, 700-point k-mesh for the density of states, spin-polarised): 70 s on 16 vCPUs (AMD EPYC)."]}}